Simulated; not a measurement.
{"formula": "MoNiPt6", "space_group": "P4/mmm", "property": "magnetocrystalline anisotropy and orbital moments", "method": {"name": "r²SCAN with spin–orbit coupling, in the projected form, by second variation, summed by tetrahedra", "program": "dft", "known_error": "On 20 ferromagnetic metals in our tests, given their measured structures and orders, it had the measured easy direction for 16 and the anisotropy constant within a factor of two for 10, but another order can reverse its sign. r²SCAN has no unique form for spins that can tilt. On 60 random magnets with small cells, in the DFT code but with smearing, older PAW data and coarser k-meshes, the spin–orbit part in its multicollinear form, which we trust less, differed from the projected form's by a median of 21%, and had the other sign for 6. In the projected form, second variation came within 10% of self-consistent runs for 56 of the 58 of those that had both."}, "notes": ["In the calculated order, spins are opposed in half of the Ni–Ni pairs at 3.90 Å and in all at 5.52 Å. The real crystal's pattern can be another.", "The anisotropy is for 0 K, and includes the dipolar energy. We haven't tested the orbital moments against measurements.", "An element's sites are numbered as they come in the structure.", "The remaining notes are on the crystal's structure and ground state.", "r²SCAN can give a metal moments that are too large, or that the real one lacks, and can choose the wrong order."], "caution": "Some of these results are doubtful; see the notes after them.", "values": {"anisotropy_constant_MJ_per_m3": 0.23, "anisotropy_energy_meV_per_magnetic_atom": 0.17, "easy_axis": "b", "hard_axis": "a", "direction_is_clear_of_the_k_point_error": false, "orbital_moments_μB": {"spins along b": {"Mo": 0.019, "Ni": 0.048, "Pt1": 0.015, "Pt3": 0.004}, "spins along c": {"Mo": 0.02, "Ni": 0.07, "Pt1": 0.01, "Pt3": 0.003}}}, "structure": {"cell": {"a": 3.902, "c": 7.769}, "sites": [["Mo", "1a", 0, 0, 0], ["Ni", "1b", 0, 0, 0.5], ["Pt", "1c", 0.5, 0.5, 0], ["Pt", "1d", 0.5, 0.5, 0.5], ["Pt", "4i", 0, 0.5, 0.249]], "relaxed_in": "r²SCAN", "starting_structure": "a calculated one from the Alexandria database"}, "ground_state": {"method": "r²SCAN", "program": "dft", "energy_above_hull_meV_per_atom": 13, "magnetic_order": "ferrimagnetic"}, "notes_on_the_results": {"notes": ["Spin–orbit coupling is added to the collinear state by second variation. In r²SCAN the spin moments within atomic spheres are Mo 0.34, Ni ±1.07 μB. The magnetic atoms are taken to be those of Ni.", "The easiest direction comes out as b. Spins along c cost 0.173 meV per magnetic atom more, and along a, the hardest, 0.287. The barrier between the first two is K = 0.234 MJ/m³, to within about 0.149 from the k-points and how they are summed. K is too near its error, so which direction is easier isn't settled. The order has less symmetry than the crystal, and these directions are for one of its domains.", "In meV per magnetic atom, the energy along c less that along b is made of −0.043 from spin–orbit coupling in second variation with smearing, +0.220 from removing the smearing and −0.003 from the dipolar fields between the atoms (without a sample's shape). Half the change in each element's spin–orbit energy is Mo −0.011, Ni +0.284, Pt −0.304. That splits what two elements cause together equally between them, and would add up to the first part if second order were exact. The shares leave out what removing the smearing adds, so they are at best a rough guide to which element causes the anisotropy.", "Orbital moments are means over a site's atoms, projected on orthogonalised (Löwdin) atomic orbitals, in second variation, and positive where parallel to the atom's spin.", "The elements' parts nearly cancel, so second variation may be far off a self-consistent result.", "The dipolar part is summed over the spin density of the run without spin–orbit coupling. It leaves out each atom's field on itself, taking an atom to be all the points that lie nearest to it.", "In its projected form, r²SCAN sees the spin density only along the direction that is being tested, so a tilt of the spins away from that direction has no exchange field.", "By the DFT code's own check, second variation's spin–orbit part may be off even in sign, through terms of higher order in the coupling or too coarse a k-mesh.", "The finest k-mesh has 4,050 points. The directions' energies are summed on it by tetrahedra, which have no smearing but converge more slowly with the k-mesh. The density, the spin and orbital moments and the elements' shares have a Gaussian smearing of 0.1 eV. The PAW data and the cutoff, of 627 eV, are the defaults of the DFT code."]}, "run_times": {"this_property": ["r²SCAN single point (16 atoms, 150 k-points, spin-polarised): 91 s on 8 vCPUs (Intel Xeon).", "NumPy and SciPy, dipolar sum over the spin density: 10 s on 8 vCPUs (Intel Xeon).", "r²SCAN single point with force-theorem magnetic anisotropy, continued from the converged state, 2 runs (16 atoms, 150 k-points, spin-polarised): 8.8 min (1,200-point k-mesh for the non-self-consistent bands) and 19 min (4,050-point k-mesh for the non-self-consistent bands) on 8 vCPUs (Intel Xeon).", "Together these used 3.9 vCPU-hours."]}}